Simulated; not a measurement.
{"formula": "BiSbS3", "space_group": "Pnma", "property": "point defect", "of": {"defect": "S vacancy", "site": ["S", "4c", 0.3216, 0.25, 0.2059]}, "method": {"name": "DD-RSH-CAM supercell at one k-point, with the atoms held where r²SCAN+rVV10 left them after a search in PBEsol, and corrected for its size", "program": "VASP 6.6.1, with our DFT code for the band gap and the permittivities, and pydefect 0.10.1 for the correction", "known_error": "Seven anion vacancies' levels were 0.2 eV from measured ones on average."}, "notes": ["VASP then ran DD-RSH-CAM on four of the defect's structures and on the perfect cell, with the atoms held. Those are the states that were stable in r²SCAN or might become so, and the hybrid hasn't tested any other charge. The valence-band top is the perfect cell's highest level, moved by r²SCAN's step from its k-point to the true top, and the gap of 1.9 eV is DD-RSH-CAM's by our DFT code. These values leave out spin–orbit coupling, which narrows the ground state's gap by 0.43 eV. DD-RSH-CAM's share of exact exchange falls from 100% at short range to 10% at long range, which is the inverse of the crystal's electronic permittivity, and is half way between at 0.4 Å.", "The remaining notes are on the crystal's structure and ground state.", "Without spin–orbit coupling, the gap in r²SCAN+rVV10 of a compound of Pb, Bi or Po can be far wider than the real one, as it is in PbTe and Bi₂Te₃.", "With spin–orbit coupling a gap in r²SCAN+rVV10 is usually too narrow, so it needn't be nearer the real one than the gap without."], "caution": "Some of these results are doubtful; see the notes after them.", "values": {"host_band_gap_eV": 1.86, "stable_charges": [2, 0], "further_charges_may_be_stable": true, "transition_levels": [{"charges": "+2/0", "above_valence_band_eV": 1.19, "below_conduction_band_eV": 0.67}]}, "structure": {"cell": {"a": 10.571, "b": 3.935, "c": 12.783}, "sites": [["Bi", "4c", 0.1668, 0.25, 0.0334], ["Sb", "4c", 0.0325, 0.25, 0.6404], ["S", "4c", 0.1383, 0.25, 0.4653], ["S", "4c", 0.3216, 0.25, 0.2059], ["S", "4c", 0.4641, 0.25, 0.6245]], "relaxed_in": "r²SCAN+rVV10", "starting_structure": "a calculated one from the Alexandria database"}, "ground_state": {"method": "r²SCAN+rVV10", "program": "our DFT code", "energy_above_hull_meV_per_atom": 25, "magnetic_order": "none"}, "notes_on_the_results": {"notes": ["Charges from +2 to 0 were calculated, in a supercell of 60 atoms whose images lie 10.6 Å apart. There, at one mean-value k-point, away from Γ, VASP relaxed nine defect structures with PBEsol, and then, with r²SCAN+rVV10, the best at each charge that the defect held. A relaxation stops, often at its first step in the second functional, once it is predicted to gain under 4 meV more in the first or 8 meV in the second, and that gain is counted. One that runs out of steps may have up to 50 meV left. The size correction (after Kumagai and Oba) uses a static permittivity taken as 18 to 64 by axis. In our DFT code's perturbation theory with r²SCAN a polar vibration is too near zero in frequency to fix the permittivity, and that vibration is taken as real and very soft. Of three sites it is on the one that is lowest at a charge of +2, by 0.12 and 0.17 eV in PBEsol. Its other charges were started only there, and on another site its levels may differ.", "As the Fermi level rises through the gap, the defect's charge goes from +2 to 0. (+2/0) lies 1.19 eV above the valence-band top and 0.67 eV below the conduction-band bottom. It takes more than one electron at once (negative U), and there the charge +1 lies 0.31 eV higher. No negative state was found to be stable in the gap.", "Counting from the valence-band top, the study from r²SCAN+rVV10's energies, in HSE06's gap of 1.9 eV, has (+2/0) at 1.08 eV. That puts (+2/0) 0.77 eV below HSE06's conduction-band bottom.", "At a charge of +2, its 2 nearest Sb (at first 2.64 Å away) move about 0.2 Å outwards, and its nearest Bi (at first 2.75 Å away) moves about 0.5 Å outwards. At a charge of 0, its 2 nearest Sb (at first 2.64 Å away) move by up to 0.2 Å outwards and 0.3 Å inwards, and its nearest Bi (at first 2.75 Å away) moves about 0.35 Å inwards.", "No run was made at a negative charge, since the search stops where PBEsol shows no level of the defect's own for more electrons, so such a state isn't ruled out.", "The remaining notes are on the crystal's structure and ground state.", "Another structure of this formula, one from the Materials Project in space group Pnma too but with its atoms arranged differently, lies 23 meV per atom below the crystal."]}, "run_times": {"this_property": ["Our DFT code, r²SCAN DFPT permittivity and Born charges with their ground state (20 atoms, 32 k-points, further k-points of its own for the field's response): 80 s on 16 vCPUs (AMD EPYC).", "Our DFT code, RPA@r²SCAN dielectric matrix at one q-point with its ground state (20 atoms, 2 k-points, 2,218 empty bands, 100 eV screening cutoff): 3.3 min on 16 vCPUs (Intel Xeon).", "Our DFT code, DD-RSH-CAM single point (20 atoms, 32 k-points): 2.1 min on 32 vCPUs (Intel Xeon).", "Our DFT code, DD-RSH-CAM's screened stand-in single point with band energies (20 atoms, 32 k-points, bands at 4 k-points): 3.9 min on 32 vCPUs (Intel Xeon).", "Our DFT code, r²SCAN single point, 2 runs (20 atoms): 12 s (20 k-points) and 29 s (84 k-points) on 4 vCPUs (AMD EPYC).", "Our DFT code, r²SCAN single point with band energies, 3 runs (20 atoms, 20 k-points): from 6 s (bands at 22 k-points) to 11 s (bands at 43 k-points) on 16 vCPUs (AMD EPYC), summing to 25 s.", "Our DFT code, HSE06 single point with band energies (20 atoms, 24 k-points, bands at 5 k-points): 99 s on 32 vCPUs (AMD EPYC).", "Our DFT code, r²SCAN single point with band energies (20 atoms, 48 k-points, bands at 4 k-points): 24 s on 4 vCPUs (Intel Xeon).", "Our DFT code, r²SCAN DFPT Γ-point phonons, permittivity and Born charges with their ground state (20 atoms, 32 k-points, further k-points of its own for the field's response): 3.5 min on 16 vCPUs (Intel Xeon).", "Our DFT code, r²SCAN DFPT Γ-point phonons with their ground state (20 atoms, 126 k-points): 2.6 min on 16 vCPUs (Intel Xeon).", "pydefect, finite-size charge corrections, 14 runs: 2 to 3 s each on 4 vCPUs, summing to 35 s.", "Its runs, timed or not, include those on the perfect crystal, and the semilocal search for the defect's structures."]}}